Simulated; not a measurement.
{"formula": "Y8AsTe3S3", "space_group": "R-3m", "property": "relaxed structure and formation energy", "method": {"name": "r²SCAN+rVV10", "program": "dft"}, "notes": ["A learned potential took the relaxation's first steps, and DFT finished it. No distortion of lower symmetry was looked for, except any that an order of spins or orbitals brings, so the crystal may be unstable against one.", "The values with spin–orbit coupling rest on a further run, with no atom moved. All the others leave it out.", "The hull is built from a list of measured and predicted phases of these elements, in the same method. Most of those were relaxed by a learned potential and then loosely by DFT, which in a few left the potential's cell as it was.", "In our tests the cohesive energies of 22 transition metals missed by 0.4 eV per atom on average, and a compound carries its elements' errors in proportion.", "The states at the Fermi level are averaged over about 0.1 eV.", "A label such as Y1 counts that element's sites, in the structure's order.", "Our list of phases has no other structure of this formula, so none was compared."], "structure": {"cell": {"a": 8.09, "c": 20.624}, "sites": [["Y", "6c", 0, 0, 0.2661], ["Y", "18h", 0.1617, 0.8383, 0.5944], ["As", "3a", 0, 0, 0], ["Te", "9d", 0.5, 0, 0.5], ["S", "9e", 0.5, 0, 0]], "relaxed_in": "r²SCAN+rVV10", "before_relaxation": {"source": "a calculated one from the Alexandria database", "space_group": "R-3m", "cell": {"a": 8.134, "c": 20.762}, "sites": [["Y", "6c", 0, 0, 0.2663], ["Y", "18h", 0.1616, 0.8384, 0.5945], ["As", "3a", 0, 0, 0], ["Te", "9d", 0.5, 0, 0.5], ["S", "9e", 0.5, 0, 0]]}}, "values": {"formation_energy_eV_per_atom": -1.784, "energy_above_hull_meV_per_atom": 58, "cohesive_energy_eV_per_atom": 5.42, "band_gap_eV": 0.0, "states_at_fermi_level_per_eV_per_atom": 0.34, "unenhanced_sommerfeld_coefficient_mJ_per_K2_per_mol_of_atoms": 0.8, "density_g_per_cm3": 5.39, "volume_Å3_per_atom": 25.98, "magnetic_order": "none", "formation_energy_with_spin_orbit_eV_per_atom": -1.781, "band_gap_with_spin_orbit_eV": 0.0, "states_at_fermi_level_with_spin_orbit_per_eV_per_atom": 0.34, "dimensions_of_bonding": 3, "is_polar": false, "nearest_neighbours_Å": {"Y–S": 2.72, "Y–As": 2.83, "Y–Te": 3.07}, "neighbours": {"Y1": "3 S at 2.72 Å, 3 Te at 3.11 Å and 3 Y at 3.66 Å [YS₃Te₃ octahedron, angles 81 to 96°]", "Y2": "2 S at 2.74 Å, 1 As at 2.83 Å, 2 Te at 3.07 Å and 1 Y at 3.66 Å [YS₂AsTe₂ square pyramid]", "As": "6 Y at 2.83 Å", "Te": "6 Y (4 at 3.07 and 2 at 3.11 Å)", "S": "6 Y (2 at 2.72 and 4 at 2.74 Å)"}, "lowest_mixture_of_other_formulas": [{"formula": "Y2TeS", "space_group": "P6_3/mmc", "share_of_atoms": 0.533, "formation_energy_eV_per_atom": -1.982, "structure_is_by_analogy": true}, {"formula": "Y2AsTe", "space_group": "P6_3/mmc", "share_of_atoms": 0.267, "formation_energy_eV_per_atom": -1.787, "structure_is_by_analogy": true}, {"formula": "Y6S5", "space_group": "C2/m", "share_of_atoms": 0.147, "formation_energy_eV_per_atom": -2.107, "structure_is_from": "Alexandria"}, {"formula": "Y", "share_of_atoms": 0.053}], "energy_above_that_mixture_meV_per_atom": 58}, "notes_on_the_results": {"notes": ["Through its 3 Te and 3 S, Y1 shares edges with 12 Y, and corners with 6 Y (Y–S/Te–Y 180°). Through its 1 As, 2 Te and 2 S, Y2 shares edges with 8 Y, and corners with 9 Y (Y–S/Te/As–Y 91 to 180°).", "The formation energy is relative to hcp Y (ferromagnetic in r²SCAN+rVV10, unlike the real metal; the moments lower that metal by about 40 meV per Y atom), grey As, trigonal Te and orthorhombic S₈.", "No lower state came from starting with parallel spins."], "on_the_method": {"known_error": "On compounds with a large volume per atom in our tests, it missed measured formation enthalpies by 0.06 eV per atom and volumes by 1.7% on average. Its competing phases and elements may have used any of our builds. Put on one zero, their energies agreed within 0.13 meV per atom in nine of ten, but about one magnetic run in fifty ended in another state."}}, "run_times": {"relaxation_and_ground_state": ["The learned potential PET-MAD, first guess at the structure, which DFT may not use (15 atoms): 14 s on 4 vCPUs (AMD EPYC).", "r²SCAN+rVV10 single point, 2 runs (15 atoms): 16 s (108 k-points, light settings) and 21 s (3×3×3 k-mesh, spin-polarised) on 4 vCPUs (AMD EPYC).", "r²SCAN+rVV10 single point, 3 runs (15 atoms): from 8 s (108 k-points, spin-polarised, light settings) to 10 s (6×6×6 k-mesh) on 16 vCPUs (AMD EPYC), summing to 27 s.", "r²SCAN+rVV10 relaxation (15 atoms, 100 k-points, 6 steps): 12 s on 16 vCPUs (AMD EPYC).", "r²SCAN+rVV10 single point with band energies (15 atoms, 5×5×5 k-mesh, bands at 65 k-points): 12 s on 16 vCPUs (AMD EPYC).", "r²SCAN+rVV10 single point with density of states (15 atoms, 4×4×4 k-mesh, 8×8×8 k-mesh for the density of states): 11 s on 16 vCPUs (AMD EPYC).", "r²SCAN+rVV10+SOC single point with density of states (15 atoms, 4×4×4 k-mesh, 8×8×8 k-mesh for the density of states): 29 s on 16 vCPUs (AMD EPYC).", "Together these used 28 vCPU-minutes."]}}